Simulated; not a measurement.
{"formula": "VTe4Br", "space_group": "C2/c", "property": "Bader charges", "method": {"name": "r²SCAN+rVV10, with Bader's analysis of the density", "program": "our DFT code", "known_error": "In our tests on over 100 crystals, our DFT code's and VASP's mean charges of an element differed by 0.01 e in the median, and by about 0.3 e at most, in perchlorates, where our DFT code's match a calculation with all the electrons."}, "notes": ["Sites are numbered by element in the order of the structure's list, and are given only where an element's atoms differ by 0.05 e or more.", "A Bader charge is not an oxidation state: in a salt it's usually smaller, and in an alloy it also counts how the atoms share the space.", "Our own script averages the atoms' charges, and gives any maximum of the density on a bond between two like atoms of a non-metal or metalloid to those atoms.", "The values leave out spin–orbit coupling."], "caution": "The crystal's structure or ground state is in some doubt; see the notes after the results.", "structure": {"cell": {"a": 8.784, "b": 13.248, "c": 6.457, "beta": 111.17}, "sites": [["V", "4e", 0, 0.0007, 0.25], ["Te", "8f", 0.0664, 0.1649, 0.5346], ["Te", "8f", 0.2401, 0.0785, 0.1174], ["Br", "4e", 0, 0.4152, 0.25]], "relaxed_in": "r²SCAN+rVV10", "starting_structure": "a calculated one from the Alexandria database"}, "values": {"mean_charges_e": {"V": 1.1, "Te": -0.14, "Br": -0.55}, "charges_of_unlike_sites_e": {"Te1": -0.22, "Te2": -0.06}, "mean_basin_volumes_Å3": {"V": 10.6, "Te": 33.0, "Br": 32.8}}, "ground_state": {"method": "r²SCAN+rVV10", "program": "our DFT code", "energy_above_hull_meV_per_atom": 138, "magnetic_order": "none"}, "notes_on_the_results": {"notes": ["The remaining notes are on the crystal's structure and ground state.", "The crystal's relaxation began in space group P-1 with 12 atoms in the primitive cell, and ended within 0.03 Å of the higher symmetry of space group C2/c.", "In r²SCAN+rVV10, a gap as narrow as this crystal's is often half the real one, or less."]}, "run_times": {"this_property": ["Our DFT code, r²SCAN+rVV10 single point with Bader charges (12 atoms, 120 k-points): 31 s on 16 vCPUs (Intel Xeon)."]}}